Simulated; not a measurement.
{"formula": "BaCdP", "space_group": "C2/m", "property": "refractive index and optical absorption", "method": {"name": "r²SCAN+rVV10 by independent particles, moved to HSE06's gap, without excitons, local fields, phonons or spin–orbit coupling", "program": "dft", "known_error": "In our tests on 54 crystals with direct gaps over 1.2 eV, it missed the refractive index measured below the gap by 3% on average, while Abbe numbers were about a quarter too high, and absorption near the edge was often only half the measured."}, "notes": ["Coordinates of k are in the reciprocal axes of the conventional cell."], "caution": "Some of these results are doubtful; see the notes after them.", "values": {"refractive_index_at_long_wavelengths": 3.19, "electronic_permittivity": 10.2, "refractive_index_at_589_nm": 4.12, "refractive_index_at_589_nm_by_polarisation": {"at 4° from c": 3.67, "nearly perpendicular to the bc plane": 4.27, "along b": 4.39}, "birefringence_at_long_wavelengths": 0.214, "birefringence_at_589_nm": 0.716, "abbe_number": null, "onset_of_direct_absorption_at_1_per_μm_eV": 1.16, "onset_above_band_gap_eV": 0.29, "onset_of_direct_absorption_at_10_per_μm_eV": 2.1, "direct_absorption_at_589_nm_per_μm": 10, "efficiency_of_an_ideal_solar_cell_0.5_μm_thick_by_direct_absorption_percent": 20.6}, "structure": {"cell": {"a": 10.971, "b": 4.525, "c": 7.156, "beta": 100.21}, "sites": [["Ba", "4i", 0.1204, 0, 0.2984], ["Cd", "4i", 0.3822, 0, 0.0671], ["P", "4i", 0.1802, 0, 0.7627]], "relaxed_in": "r²SCAN+rVV10", "starting_structure": "a calculated one from the Open Quantum Materials Database"}, "ground_state": {"method": "r²SCAN+rVV10", "program": "dft", "energy_above_hull_meV_per_atom": 39, "magnetic_order": "none"}, "notes_on_the_results": {"notes": ["Every transition is moved up by 0.26 eV, which makes the least direct gap 1.12 eV, as in HSE06. The band gap in HSE06 is 0.87 eV, and without phonons nothing is absorbed between the two.", "The transition across r²SCAN+rVV10's least direct gap, at the zone-boundary point k = (1, 0, −0.5), is weak: its Kane energy 2|p|²/m is 0.50 eV, as a mean over polarisations. The first transition at that point whose mean Kane energy is 1 eV or more lies 0.76 eV higher.", "Some polarisation reaches 1 per μm at 1.12 eV, and at 1.51 eV all of them do, a spread of 0.39 eV. The first polarisation lies nearly perpendicular to the bc plane and the last along b, 90° apart.", "Up to 8 eV, the mean ε₂, smoothed by 0.1 eV, has a peak of 16 at 2.9 eV.", "Light of 589 nm lies above the direct gap, so the index there is the real part of a complex one, which we haven't tested and which can change fast with the wavelength. The mean index rises by 0.3064 from 656 to 486 nm, for an Abbe number of 10.2, which doesn't count, since the crystal absorbs at or near those wavelengths.", "Sunlight (AM1.5G) offers 52.1 mA/cm² above the band gap of 0.87 eV, of which a film 500 nm thick on a mirror, with no reflection at its front, absorbs 39.0 by direct transitions. With only the radiative loss of a perfect absorber with that gap, a film's efficiency would be 20.6%.", "The onsets share the error of HSE06's gap. In our tests on 27 semiconductors to which it gave under 1 eV, HSE06 missed the measured gap by 0.2 eV on average.", "The remaining notes are on the crystal's structure and ground state.", "At its size, the gap in r²SCAN+rVV10 is typically 20 to 40% too narrow, by our tests, and can be under half the real one."]}, "run_times": {"this_property": ["HSE06 single point with band energies (6 atoms, 100 k-points, bands at 4 k-points): 26 s on 16 vCPUs (Intel Xeon).", "r²SCAN+rVV10 single point with independent-particle optics (6 atoms, 200 k-points, 100-point k-mesh for the optics, 77 bands, k·p interpolation between the k-points): 73 s on 4 vCPUs (Intel Xeon).", "r²SCAN+rVV10 single point with independent-particle optics (6 atoms, 200 k-points, 1 k-point for the optics, 21 empty bands): 45 s on 4 vCPUs (Intel Xeon).", "Together these used 15 vCPU-minutes."]}}